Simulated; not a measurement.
{"formula": "YPdP", "space_group": "P6_3/mmc", "property": "relaxed structure and formation energy", "method": {"name": "r²SCAN", "program": "dft", "known_error": "On compounds other than oxides and halides in our tests, it missed measured formation enthalpies by 0.06 eV per atom and volumes by 1.6% on average. Its competing phases and elements may have used any of our builds. Put on one zero, their energies agreed within 0.13 meV per atom in nine of ten, but about one magnetic run in fifty ended in another state."}, "notes": ["A learned potential took the relaxation's first steps, and DFT finished it. No distortion of lower symmetry was looked for, except any that an order of spins or orbitals brings, so the crystal may be unstable against one.", "The hull is built from a list of measured and predicted phases of these elements, in the same method. Most of those were relaxed by a learned potential and then loosely by DFT, which in a few left the potential's cell as it was.", "In our tests the cohesive energies of 22 transition metals missed by 0.4 eV per atom on average, and a compound carries its elements' errors in proportion.", "The states at the Fermi level are averaged over about 0.1 eV.", "A label such as Y1 counts that element's sites, in the structure's order.", "The formation energy is relative to hcp Y (ferromagnetic in r²SCAN, unlike the real metal; the moments lower that metal by about 40 meV per Y atom), fcc Pd (ferromagnetic in r²SCAN, unlike the real metal; the moments lower that metal by about 10 meV per Pd atom) and black P (measured enthalpies usually start from red P or else from white P, which lies higher)."], "values": {"formation_energy_eV_per_atom": -1.388, "energy_above_hull_meV_per_atom": 0, "cohesive_energy_eV_per_atom": 5.26, "band_gap_eV": 0.0, "states_at_fermi_level_per_eV_per_atom": 0.27, "unenhanced_sommerfeld_coefficient_mJ_per_K2_per_mol_of_atoms": 0.63, "density_g_per_cm3": 6.67, "volume_Å3_per_atom": 18.79, "magnetic_order": "none", "dimensions_of_bonding": 3, "is_polar": false, "nearest_neighbours_Å": {"Pd–P": 2.4, "Y–P": 3.0, "Y–Pd": 3.0}, "neighbours": {"Y1": "6 P at 3.00 Å and 6 Pd at 3.11 Å [YP₆ octahedron]", "Y2": "6 Pd at 3.00 Å and 6 P at 3.10 Å [YP₆ trigonal prism]", "Pd": "3 P at 2.40 Å and 6 Y (3 at 3.00 and 3 at 3.11 Å) [PdP₃ trigonal plane]", "P": "3 Pd at 2.40 Å and 6 Y (3 at 3.00 and 3 at 3.10 Å)"}, "shortest_distances_of_other_pairs_Å": {"Pd–Pd": 3.6, "Y–Y": 3.78}, "lowest_mixture_of_other_formulas": [{"formula": "YP", "space_group": "Fm-3m", "share_of_atoms": 0.521, "formation_energy_eV_per_atom": -1.872, "structure_is_from": "the Materials Project"}, {"formula": "Y3Pd20P6", "space_group": "Fm-3m", "share_of_atoms": 0.302, "formation_energy_eV_per_atom": -0.766, "structure_is_by_analogy": true}, {"formula": "Y4Pd12P", "space_group": "Im-3m", "share_of_atoms": 0.177, "formation_energy_eV_per_atom": -0.929, "structure_is_from": "Alexandria"}], "energy_above_that_mixture_meV_per_atom": -16}, "structure": {"cell": {"a": 4.147, "c": 15.138}, "sites": [["Y", "2a", 0, 0, 0], ["Y", "2b", 0, 0, 0.25], ["Pd", "4f", "1/3", "2/3", 0.131], ["P", "4f", "1/3", "2/3", 0.6196]], "relaxed_in": "r²SCAN", "before_relaxation": {"source": "a calculated one from the Alexandria database", "space_group": "P6_3/mmc", "cell": {"a": 4.171, "c": 15.132}, "sites": [["Y", "2a", 0, 0, 0], ["Y", "2b", 0, 0, 0.25], ["Pd", "4f", "1/3", "2/3", 0.1313], ["P", "4f", "1/3", "2/3", 0.6191]]}}, "notes_on_the_results": {"notes": ["Through its 6 P, each Y shares faces with 2 Y, edges with 6 Y and 6 Pd, and corners with 12 Y (Y–P–Y 134°) and 6 Pd. Through its 3 P, Pd shares edges with 6 Y, and corners with 6 Y and 6 Pd (Pd–P–Pd 119°).", "Another structure of this formula, one built by analogy with a form of GdPdP, in space group P6_3/mmc too but with its atoms arranged differently, lies 7 meV per atom above the crystal.", "The relaxed crystal is itself among the listed phases, one built by analogy with a form of YNiP.", "No lower state came from starting with parallel spins.", "Its electrons could fill whole bands, but these overlap the next by at least 1.23 eV."]}, "run_times": {"relaxation_and_ground_state": ["The learned potential PET-MAD, first guess at the structure, which DFT may not use (12 atoms): 10 s on 4 vCPUs (Intel Xeon).", "r²SCAN single point, 5 runs (12 atoms): from 9 s (243 k-points, light settings) to 28 s (576 k-points) on 4 vCPUs (Intel Xeon), summing to 95 s.", "r²SCAN relaxation (12 atoms, 243 k-points, 6 steps): 11 s on 16 vCPUs (Intel Xeon).", "r²SCAN single point with band energies (12 atoms, 300 k-points, bands at 108 k-points): 7 s on 16 vCPUs (AMD EPYC).", "Together these used 12 vCPU-minutes."]}}